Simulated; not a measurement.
{"formula": "Y3RuGe3", "space_group": "C2/m", "property": "orbital make-up of the electronic states", "method": {"name": "r²SCAN, with Löwdin's projections of the states", "program": "our DFT code", "known_error": "In our tests on 61 crystals, our DFT code and VASP agreed within 0.05 eV on a centre and 1 point on a share nine times in ten, but another choice of orbitals often changes a share by 10 to 60% of itself, and typically moves a centre by 0.1 eV, or by 0.3 for an early metal's d and 0.7 for a metal's p."}, "notes": ["Our DFT code projects the states on free atoms' orbitals, made orthogonal by Löwdin's method, and our own script averages over energy, so counts and shares are approximate.", "A shell's centre is the mean energy of the middle 80% of its filled states, over all its element's atoms, and its marks are the means around their 10% and 90% points. Its count includes its share of the bonds, so a formally empty shell has one too.", "Energies are from the Fermi level, and states are counted down to −12 eV, or −17 for Y 4d, Ge 4s and Ge 4p. A shell may have gaps between its marks, so its centre is a mean and needn't be a level. Weight in a distant band can pull a mark far out, and the centre too.", "Densities of states are of both spins, and are converged to about 5%, except beside narrow peaks and in dips. Those at the Fermi level are averaged over about 0.1 eV, so beside a steep edge they take in its tail.", "The rest of the states lies in shells that aren't named, such as most elements' outer s, or in no orbital, as between the atoms. Most metals' empty p shells aren't projected on, so their neighbours' counts and shares take in part of that weight.", "The d shell of Y is wide enough to take in part of the neighbours' states, so its weight in the filled states and at the Fermi level can be too high."], "values": {"filled_shells": {"Y 4d": {"electrons_per_atom": 2.1, "centre_eV": -2.08, "lower_mark_eV": -7.1, "upper_mark_eV": -0.2}, "Ru 4d": {"electrons_per_atom": 7.5, "centre_eV": -2.21, "lower_mark_eV": -4.3, "upper_mark_eV": -0.7}, "Ge 4s": {"electrons_per_atom": 1.3, "centre_eV": -8.78, "lower_mark_eV": -10.3, "upper_mark_eV": -5.5}, "Ge 4p": {"electrons_per_atom": 2.9, "centre_eV": -2.77, "lower_mark_eV": -5.2, "upper_mark_eV": -1.0}}, "states_at_the_fermi_level_per_eV_per_atom": 0.42, "mean_states_per_eV_per_atom_in_ranges_from_the_fermi_level": {"−1.5 to 0 eV": 0.69, "−0.3 to 0 eV": 0.68, "0 to 0.3 eV": 0.39, "0 to 1.5 eV": 0.47}, "shares_at_the_fermi_level_percent": {"Y 4d": 57, "Ge 4p": 18, "Ru 4d": 17, "Ge 4s": 1, "the rest": 6}, "states_at_the_fermi_level_per_eV_per_atom_of_its_element": {"Y 4d": 0.56, "Ru 4d": 0.51, "Ge 4s": 0.014, "Ge 4p": 0.18}}, "structure": {"cell": {"a": 10.764, "b": 4.265, "c": 13.853, "beta": 110.67}, "sites": [["Y", "4i", 0.0234, 0, 0.3779], ["Y", "4i", 0.0992, 0, 0.9202], ["Y", "4i", 0.2427, 0, 0.2297], ["Ru", "4i", 0.2538, 0, 0.5865], ["Ge", "4i", 0.3621, 0, 0.455], ["Ge", "4i", 0.3765, 0, 0.9253], ["Ge", "4i", 0.4547, 0, 0.7604]], "relaxed_in": "r²SCAN", "starting_structure": "a calculated one from the Alexandria database"}, "ground_state": {"method": "r²SCAN", "program": "our DFT code", "energy_above_hull_meV_per_atom": 0, "magnetic_order": "none"}, "notes_on_the_results": {"notes": ["Within 1.5 eV of the Fermi level the density of states, per eV and atom and averaged over about 0.1 eV, is highest (0.87) at −1.35 eV. Within 1.5 eV of the Fermi level it is lowest (0.35) at +0.10 eV."]}, "run_times": {"this_property": ["Our DFT code, r²SCAN single point with density of states (14 atoms, 9×9×9 k-mesh, 17×17×17 k-mesh for the density of states): 3.7 min on 16 vCPUs (AMD EPYC)."]}}